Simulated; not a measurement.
{"step": "the O vacancy + H₂ → 2 H on its cations", "site": "a vacancy of O", "place": "2.7 Å into the amorphous HfSiO₄ from interface 1, the upper (001) face of Si under HfSiO₄", "stack": "HfSiO₄ on Si(001)", "series": ["the reactions of one O vacancy (at O171, a vacancy of O) in a stack of HfSiO₄ on Si(001), by the reagent", "the step the O vacancy + H₂ → 2 H on its cations, at the O vacancy of amorphous HfSiO₄ in a stack of HfSiO₄ on Si(001), by its depth at interface 1, the upper (001) face of Si under HfSiO₄"], "model": "The clean cell has 234 atoms and is 10.9 × 10.9 Å in the plane. It repeats 17 Å of Si and 16 Å of amorphous HfSiO₄, with no vacuum. The cell is a periodic stack of 17 Å of Si(001), at its own r²SCAN lattice in the plane, and 16 Å of amorphous HfSiO₄, of about 5.5 g/cm³. The channel's two faces have 24 Si–O and 4 Si–H bonds, and 2 Si–Si between their own atoms. The film has just enough oxygen to close every shell. The learned potentials NEP89 and PET-MAD melted the film and cooled it over about 160 ps, with restraints that kept the faces' chosen bonds, the layers and a small dipole, and kept it from crystallising. It was chosen from several such quenches for a clean gap and a weak field in the channel, in r²SCAN. r²SCAN made and undid 24 defects in it, to let it settle, and relaxed its atoms and its period. A real interface has many local structures, and this is only one model.", "method": "Plane-wave PAW DFT in our DFT code, with waves that fade out about a cutoff of 510 eV and end at 561, the one k-point (¼, ¼, ¼) and 0.01 eV of Gaussian smearing. A model of springs sketched routes for this step, with its possible partners and the sides from which they meet. PET-MAD and another learned potential followed those, and proposed 2 routes. The meta-GGA r²SCAN took a single point at each one's top, and relaxed the ends of each, with all atoms free in a fixed lattice. It ran a climbing-image nudged elastic band of five inner images on 2 of them, and the one with about the lowest top is given, with a preference for the named bonds and for low ends. The screened hybrid HSE06 then relaxed that route's ends and band again. The values in the double range-separated hybrid HISS are single points on HSE06's structures. The values in r²SCAN+rVV10 and the GGA RPBE are single points on r²SCAN's structures. The periodic images of each stage's fitted dipole are removed by this study's own model of layered dielectrics. Every functional's start, top and end were solved with a search for lower electronic states. This is one step at one site of one model, and another mechanism can be lower. The energies have no vibrations, tunnelling or temperature.", "known_errors": "Against 10 measured activation energies of H₂'s reaction with dangling bonds and of the H's loss, with zero-point terms, HSE06 was 0.35 eV off on average (16% of their size). That missed our marks, but beat predicting no change between like cases. The others' mean misses were: HISS 0.36 eV (17%), r²SCAN 0.39 eV (18%). At the Si and Ge of a channel, its barriers counted from H₂ in the gas were on average 0.33 eV too low (21%), and its energies to free an H atom 0.48 eV too high (18%). Some of the measured barriers count from H₂ dissolved in the oxide, which could move that first error by 0.1 eV (6%) either way. Those are all in Si, SiGe, SiC or SiO₂, and no other material's, passivant's or step's energy was checked. In 162 cases drawn at random, a wider search from another seed found a top over 0.1 eV lower in r²SCAN for 11, by up to 1.05 eV (65% of its barrier). In 124 cases, VASP's r²SCAN barrier on the same structures differed by 0.01 eV on average (0.9%). A site alone was relaxed once from the clean stack's structure, with no search for lower forms. ", "notes": ["In HSE06 the program warned that an end may lie above its minimum, which would make the barrier from it too low.", "In HSE06 the path passes a well of at least 0.52 eV, so it is more than one step, and only one of its tops was climbed.", "In HSE06 the path dips at least 0.19 eV under its end on that side of the top, so the barrier from that dip is higher.", "The two paths differ in whether Hf134–Si162 changes, so some of the functionals' spread may come from that.", "HSE06's end relaxed to another structure than r²SCAN's, with an atom over 0.7 Å away, so their reaction energies and the barriers from there can't be compared."], "conventions": "The reaction energy is the end's less the start's. Each is this route's own local minimum, with the reactants or the products side by side, and their lowest form can lie well under it. Atoms keep their numbers in the clean stack, but for added ones and the site's own H, which follow those, and z runs across the layers. Each near atom is given in one periodic image, so a bond may cross the cell's edge. An IAO charge is an atom's charge in our DFT code's intrinsic atomic orbitals.", "bonds_in_HSE06": {"broken": ["H235–H236"], "formed": ["Si162–H236", "Hf178–H235"]}, "barrier_eV": {"HSE06": 0.69, "HISS": 0.74, "r²SCAN": 0.63, "r²SCAN+rVV10": 0.63, "RPBE": 0.74}, "reverse_barrier_eV": {"HSE06": 1.46, "HISS": 1.67, "r²SCAN": 1.12, "r²SCAN+rVV10": 1.1, "RPBE": 1.0}, "reaction_energy_eV": {"HSE06": -0.77, "HISS": -0.93, "r²SCAN": -0.49, "r²SCAN+rVV10": -0.47, "RPBE": -0.26}, "eV over the neutral site alone and H₂ in the gas": {"start": {"HSE06": 0.2, "HISS": 0.15, "r²SCAN": 0.14, "r²SCAN+rVV10": 0.03, "RPBE": 0.48}, "top": {"HSE06": 0.88, "HISS": 0.89, "r²SCAN": 0.76, "r²SCAN+rVV10": 0.67, "RPBE": 1.23}, "end": {"HSE06": -0.58, "HISS": -0.78, "r²SCAN": -0.36, "r²SCAN+rVV10": -0.44, "RPBE": 0.23}}, "agreement_of_the_functionals": "The hybrids' path and the others' join different structures, so their values can't be compared.", "paths": {"HSE06": {"distance_along_it_angstrom": [0.0, 2.0, 4.02, 6.52, 8.12, 10.33, 12.59], "uncorrected_energy_eV": [0.0, 0.69, -0.09, -0.96, -0.44, -0.45, -0.77], "lengths_angstrom": {"Hf134–H235": [2.39, 1.92, 1.85, 1.89, 1.89, 1.94, 1.95], "Si162–H236": [2.65, 1.74, 1.5, 1.5, 1.48, 1.47, 1.49], "Hf178–H235": [4.82, 4.08, 4.01, 2.74, 2.16, 1.97, 1.92], "H235–H236": [0.76, 1.08, 2.27, 2.0, 1.91, 1.73, 1.91]}}, "r²SCAN": {"distance_along_it_angstrom": [0.0, 1.06, 2.12, 3.31, 4.58, 5.78, 7.14], "uncorrected_energy_eV": [0.0, 0.17, 0.63, -0.05, -0.05, -0.45, -0.49], "lengths_angstrom": {"Hf134–Si162": [3.11, 3.16, 3.26, 3.43, 3.65, 3.69, 3.46], "Hf134–H235": [2.4, 2.24, 1.93, 1.87, 1.88, 1.92, 1.93], "Si162–H236": [2.67, 2.33, 1.76, 1.52, 1.48, 1.46, 1.47], "Hf178–H235": [4.82, 4.43, 4.05, 4.08, 2.98, 2.01, 1.92], "H235–H236": [0.76, 0.76, 1.09, 2.22, 2.02, 1.81, 1.67]}}}, "hydrogen's_vibrations_in_r²SCAN": {"moving_atoms_with_all_others_held": ["H235", "H236"], "harmonic_modes_per_cm": {"start": [314, 394, 448, 574, 830, 4141], "top": ["775i", 513, 1112, 1239, 1435, 1646], "end": [734, 861, 901, 1305, 1689, 2251], "H₂ in the gas": [4437]}, "zero_point_energy_to_add_eV": {"barrier": {"H": -0.047, "D": -0.033}, "top_over_H₂_in_the_gas": {"H": 0.09, "D": 0.07}, "reverse_barrier": {"H": -0.111, "D": -0.079}, "reaction_energy": {"H": 0.064, "D": 0.046}}}, "rates": {"about": "Estimates as (kT/h) exp(−barrier/kT), with any zero-point term above, and with no entropy or tunnelling. They are for atoms that already lie as at that end, so the supply of a reactant isn't in them. A barrier under 0.15 eV has none, nor has a path with no top between its ends, or an end that is held or that lies over a dip. The isotope ratio is from the harmonic partition functions of the modes above. An error of 0.1 eV is a factor of 18 at 125 °C, and of 6 at 400 °C.", "forward at 125 °C": {"log10_per_second": {"HSE06": 4.8, "HISS": 4.1, "r²SCAN": 5.5, "r²SCAN+rVV10": 5.5, "RPBE": 4.1}, "rate_over_that_with_D_for_every_moving_H": 2.5}, "forward at 400 °C": {"log10_per_second": {"HSE06": 8.3, "HISS": 8.0, "r²SCAN": 8.8, "r²SCAN+rVV10": 8.8, "RPBE": 8.0}, "rate_over_that_with_D_for_every_moving_H": 2.1}, "reverse at 125 °C": {"log10_per_second": {"r²SCAN": 0.1, "r²SCAN+rVV10": 0.4, "RPBE": 1.7}, "rate_over_that_with_D_for_every_moving_H": 2.6}, "reverse at 400 °C": {"log10_per_second": {"r²SCAN": 5.6, "r²SCAN+rVV10": 5.7, "RPBE": 6.5}, "rate_over_that_with_D_for_every_moving_H": 1.9}}, "electrons_in_HSE06": {"gap of Si, eV": 1.13, "start": {"iao_charges": {"H235": -0.02, "H236": 0.07, "Si162": 1.05, "Hf134": 1.47, "Hf178": 1.55}, "localised orbitals over the valence edge of Si": [{"eV": -1.18, "spin": "both", "filling": 1.0, "largest_shares": {"Si162": 0.35, "Hf134": 0.11, "O232": 0.08, "O183": 0.07}}]}, "top": {"iao_charges": {"H235": -0.14, "H236": -0.04, "Si162": 1.33, "Hf134": 1.38, "Hf178": 1.57}, "localised orbitals over the valence edge of Si": [{"eV": -0.94, "spin": "both", "filling": 1.0, "largest_shares": {"H235": 0.15, "H236": 0.1, "Si162": 0.08, "Hf134": 0.05}}]}, "end": {"iao_charges": {"H235": -0.3, "H236": -0.21, "Si162": 1.56, "Hf134": 1.5, "Hf178": 1.55}}}, "ends_in_HSE06": {"start": [{"atom": "H235", "bonds_angstrom": {"H236": 0.759, "Hf134": 2.394}, "bond_angles_degrees": [87.7]}, {"atom": "H236", "bonds_angstrom": {"H235": 0.759}}, {"atom": "Si162", "bonds_angstrom": {"O183": 1.642, "O232": 1.664, "O227": 1.716, "Hf134": 3.118}, "bond_angles_degrees": [93.1, 94.3, 94.5, 106.2, 107.7, 154.8]}, {"atom": "Hf134", "bonds_angstrom": {"O115": 1.996, "O185": 2.041, "O202": 2.058, "O170": 2.201, "O169": 2.23, "H235": 2.394, "Si162": 3.118}}, {"atom": "Hf178", "bonds_angstrom": {"O110": 1.915, "O203": 1.923, "O111": 2.025, "O170": 2.107, "O192": 2.338}}], "end": [{"atom": "H235", "bonds_angstrom": {"Hf178": 1.923, "Hf134": 1.949}, "bond_angles_degrees": [118.8]}, {"atom": "H236", "bonds_angstrom": {"Si162": 1.495, "Hf134": 2.209}, "bond_angles_degrees": [122.3]}, {"atom": "Si162", "bonds_angstrom": {"H236": 1.495, "O183": 1.599, "O232": 1.616, "O227": 1.652}, "bond_angles_degrees": [99.0, 104.2, 110.5, 111.8, 112.7, 118.0]}, {"atom": "Hf134", "bonds_angstrom": {"H235": 1.949, "O115": 1.992, "O185": 2.026, "O202": 2.125, "O170": 2.202, "H236": 2.209, "O169": 2.222}}, {"atom": "Hf178", "bonds_angstrom": {"H235": 1.923, "O110": 1.924, "O203": 1.926, "O111": 2.06, "O170": 2.167, "O192": 2.275}}]}, "near_atoms_in_HSE06_angstrom": {"start": {"H236": [-1.42, -0.36, -0.12], "H235": [-1.77, 0.17, -0.55], "Si162": [0.92, -0.88, 1.01], "Hf134": [-0.59, 1.83, 0.71], "O183": [-0.46, -1.77, 0.87], "O110": [2.25, 0.73, -1.82], "O106": [0.51, -1.19, -2.42], "O202": [-1.78, 0.85, 2.08], "O227": [1.95, -2.15, 0.49], "O232": [1.22, -0.68, 2.63], "O115": [-1.11, 2.27, -1.16], "O170": [1.15, 3.07, 0.2], "O169": [0.5, 1.92, 2.65], "Si99": [1.54, -0.08, -3.03], "Hf178": [2.76, 1.8, -0.32], "Si132": [0.9, 0.61, 3.55], "Hf214": [0.06, -3.65, 0.35], "Si104": [-1.47, 2.21, -2.76], "H114": [-3.64, 0.18, -1.59], "O185": [-1.2, 3.56, 1.61], "O203": [4.07, 0.86, 0.72], "Si103": [-3.18, 0.53, -2.95], "O135": [-4.43, -0.34, 0.64], "Hf204": [-1.42, 2.59, 3.55], "O142": [0.54, -3.77, 2.5], "O212": [-1.47, -2.32, 3.76], "Si138": [1.86, 4.41, 0.89], "O111": [4.18, 2.76, -1.39], "O192": [3.38, 3.83, 0.66], "Si127": [-5.25, 0.99, 1.12], "Hf196": [5.33, 4.05, 0.32]}, "top, those over 0.1 Å from the start": {"H236": [0.0, 0.0, 0.0], "H235": [-0.93, 0.29, -0.47], "Si162": [0.78, -1.09, 1.11], "O183": [-0.56, -1.98, 1.0], "O110": [1.99, 0.58, -1.59], "O106": [0.46, -1.29, -2.47], "O115": [-1.18, 2.58, -1.14], "Si99": [1.47, -0.11, -2.96], "Hf178": [2.85, 1.82, -0.42], "Hf214": [0.03, -3.77, 0.3], "Si104": [-1.48, 2.31, -2.71], "O142": [0.56, -3.88, 2.49], "O111": [4.06, 2.5, -1.74], "O192": [3.46, 3.85, 0.49], "Hf196": [5.43, 4.13, 0.52]}, "end, those over 0.1 Å from the start": {"H236": [0.15, -0.15, 0.13], "H235": [1.4, 1.14, 0.77], "Si162": [0.55, -1.21, 1.1], "Hf134": [-0.4, 1.89, 0.77], "O183": [-0.76, -2.13, 1.03], "O110": [2.19, 0.79, -1.78], "O202": [-1.66, 0.79, 2.07], "O227": [1.75, -2.17, 0.5], "O232": [0.97, -0.61, 2.54], "O115": [-1.02, 2.08, -1.12], "O170": [1.12, 3.33, 0.07], "O169": [0.49, 2.02, 2.8], "Hf178": [2.74, 1.95, -0.35], "Hf214": [-0.02, -3.83, 0.28], "H114": [-3.54, 0.15, -1.54], "O203": [4.07, 0.93, 0.6], "Si138": [1.91, 4.51, 0.87], "O111": [4.23, 2.91, -1.41]}}, "other_routes_in_r²SCAN": ["Its top lies 0.00 eV over the given one's, and in it Si162–H236 also forms and Si162–H235 doesn't change as named."], "run_times": ["r²SCAN relaxation in our DFT code (234 atoms): 97 s on 16 vCPUs (AMD EPYC).", "r²SCAN single point with a search for lower states in our DFT code, 5 runs (233 to 235 atoms): 191 to 623 s each on 16 vCPUs (AMD EPYC, Intel Xeon).", "sketches of the reaction's routes from a model of springs: 3 s on 2 vCPUs (AMD EPYC).", "searches for saddles and their ends with a learned potential, and not DFT (235 atoms): 42 s on one shared H100.", "r²SCAN single point in our DFT code, 2 runs (235 atoms): 88 to 100 s each on 16 vCPUs (AMD EPYC 9755, Intel Xeon 6975P-C).", "r²SCAN relaxation of a reaction's end in our DFT code, 5 runs (233 to 235 atoms): 99 to 309 s each on 16 vCPUs (AMD EPYC, AMD EPYC 9755, Intel Xeon, Intel Xeon 6975P-C).", "search of the reaction's routes with the learned potential PET-MAD (235 atoms): 822 s on 16 vCPUs (AMD EPYC).", "r²SCAN elastic band in our DFT code, 2 runs (235 atoms): 1,084 to 2,261 s each on 16 vCPUs (AMD EPYC, Intel Xeon).", "HSE06 relaxation in our DFT code (234 atoms): 419 s on 16 vCPUs (AMD EPYC).", "HSE06 single point with a search for lower states in our DFT code (234 atoms): 46 s on one H200.", "HSE06 relaxation of a reaction's end in our DFT code, 2 runs (235 atoms): 539 to 1,923 s each on 16 vCPUs (Intel Xeon).", "HSE06 elastic band in our DFT code (235 atoms): 246 s on one H100.", "HSE06 single point with a search for lower states in our DFT code, 4 runs (233 to 235 atoms): 47 to 48 s each on one H100.", "HSE06 relaxation of a reaction's end in our DFT code (233 atoms): 19 s on one H100.", "HISS single point with a search for lower states in our DFT code, 5 runs (233 to 235 atoms): 65 to 94 s each on one H100.", "RPBE single point with a search for lower states in our DFT code, 5 runs (233 to 235 atoms): 113 to 199 s each on 16 vCPUs (AMD EPYC, Intel Xeon).", "r²SCAN+rVV10 single point with a search for lower states in our DFT code, 5 runs (233 to 235 atoms): 152 to 487 s each on 16 vCPUs (AMD EPYC, Intel Xeon).", "r²SCAN displacements of hydrogen in our DFT code, 3 runs (235 atoms): 379 to 1,013 s each on 16 vCPUs (AMD EPYC, Intel Xeon)."]}